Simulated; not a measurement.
{"formula": "BaFeSi3", "space_group": "I4mm", "property": "electric field gradients and quadrupole couplings", "method": {"name": "r²SCAN", "program": "dft", "known_error": "In our tests on 74 crystals, none a known magnet or with a U, 83 quadrupole couplings lay typically 10% from the measured ones, but small ones can be far off, and in four salts with nearly degenerate d orbitals Fe's Mössbauer splittings were mostly 1.6 to 3 times too large."}, "notes": ["The gradients are for atoms at rest. Vzz is the tensor's principal value of largest size. A coupling is the size of eQVzz/h, for the isotope's tabulated quadrupole moment Q (Stone, IAEA, INDC(NDS)-0833, 2021). A site's number counts its element's sites in the structure's order.", "The gradients are those of the magnetic state, whose order, uneven filling of the orbitals or slight distortion can give a site a gradient or an asymmetry that the structure's symmetry forbids. Where it makes a site's atoms differ, the largest is given. An NQR line leaves out the hyperfine field of that order, which would split it.", "The remaining notes are on the crystal's structure and ground state.", "r²SCAN puts the magnetic metals Cr, Fe and Co too low in energy beside many of their compounds, so one that has been made can seem unstable, most of all where that element is among its competing phases.", "r²SCAN can give a metal moments that are too large, or that the real one lacks, and can choose the wrong order."], "caution": "Some of these results are doubtful; see the notes after them.", "structure": {"cell": {"a": 4.335, "c": 10.21}, "sites": [["Ba", "2a", 0, 0, 0], ["Fe", "2a", 0, 0, 0.3525], ["Si", "2a", 0, 0, 0.6084], ["Si", "4b", 0, 0.5, 0.2492]], "relaxed_in": "r²SCAN", "starting_structure": "a guess, made by putting other elements into a known structure and scaling its cell"}, "values": {"sites": {"Ba": {"Vzz_1e21_V_per_m2": 0.41, "asymmetry": 0.0, "Vzz_axis": "along c (towards a neighbouring Fe)", "isotope": "137Ba", "quadrupole_coupling_size_MHz": 2.32, "highest_NQR_line_MHz": 1.16}, "Fe": {"Vzz_1e21_V_per_m2": 5.42, "asymmetry": 0.0}, "Si1": {"Vzz_1e21_V_per_m2": -2.36, "asymmetry": 0.0}, "Si2": {"Vzz_1e21_V_per_m2": 5.71, "asymmetry": 0.04}}}, "ground_state": {"method": "r²SCAN", "program": "dft", "energy_above_hull_meV_per_atom": 291, "magnetic_order": "ferromagnetic"}, "notes_on_the_results": {"notes": ["At Fe, Si1 and Si2, a coarser mesh of k-points may change the gradient by up to a quarter, or by 0.04 × 10²¹ V/m² where it is small."]}, "run_times": {"this_property": ["r²SCAN single point with electric field gradients (5 atoms, 4,096 k-points, spin-polarised): 3.1 min on 16 vCPUs (AMD EPYC).", "r²SCAN single point with electric field gradients (5 atoms, 2,025 k-points, spin-polarised): 5.5 min on 4 vCPUs (AMD EPYC).", "Together these used 71 vCPU-minutes."]}}